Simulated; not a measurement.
{"formula": "SrCr3(P2O7)2", "space_group": "P2_1/c", "property": "orbital make-up of the electronic states", "method": {"name": "r²SCAN+U (U = 1 eV on Cr), with Löwdin's projections of the states", "program": "our DFT code", "known_error": "In our tests on eleven compounds of Cr to Ni, VASP's U, which acts on other orbitals than our DFT code's, gave the d states 1 to 9 points more of the valence edge, in one made the lowest empty state another band's, and moved the d states' centre up by up to 0.4 eV and the anion's p down by up to 0.6 in the five where those were compared, while another choice of orbitals often changes a share by 10 to 60% of itself."}, "notes": ["Our DFT code projects the states on free atoms' orbitals, made orthogonal by Löwdin's method, and our own script averages over energy, so counts and shares are approximate.", "A shell's centre is the mean energy of the middle 80% of its filled states, over all its element's atoms, and its marks are the means around their 10% and 90% points. Its count includes its share of the bonds, so a formally empty shell has one too.", "What a shell has below the lowest energy that is counted, as in the 2s bands of N, O and F, is left out, so its count can be short.", "Energies are from the valence-band top, and states are counted down to −12 eV. A shell may have gaps between its marks, so its centre is a mean and needn't be a level. Weight in a distant band can pull a mark far out, and the centre too.", "The U lowers the filled states of the shell that it acts on and raises the empty ones, so these figures depend on its size.", "The shares of the highest filled and the lowest empty state are means over any states that are degenerate with them. Those within 0.3 eV can differ, since a flatter band nearby can outweigh that state.", "The rest of the states lies in shells that aren't named, such as most elements' outer s, or in no orbital, as between the atoms. Most metals' empty p shells aren't projected on, so their neighbours' counts and shares take in part of that weight.", "The empty d shell of Sr is projected on for the shares, and not for the counts.", "The d shell of Sr is wide enough to take in part of the neighbours' states, so its weight in the filled states can be too high.", "The remaining notes are on the crystal's structure and ground state.", "In our tests on oxides, the gap in r²SCAN with a U missed measured ones by 0.5 eV on average, and was about as often too wide as too narrow.", "r²SCAN+U can choose the wrong magnetic order, or give one to a crystal that really has none."], "caution": "The crystal's structure or ground state is in some doubt; see the notes after the results.", "values": {"filled_shells": {"Cr 3d": {"electrons_per_atom": 4.4, "centre_eV": -1.96, "lower_mark_eV": -6.3, "upper_mark_eV": -0.4}, "P 3p": {"electrons_per_atom": 1.0, "centre_eV": -8.07, "lower_mark_eV": -9.4, "upper_mark_eV": -5.3}, "O 2p": {"electrons_per_atom": 4.9, "centre_eV": -5.96, "lower_mark_eV": -9.0, "upper_mark_eV": -3.8}}, "shares_within_0.3_eV_of_the_valence_band_top_percent": {"Cr 3d": 77, "O 2p": 15, "P 3p": 1, "the rest": 7}, "shares_within_0.3_eV_of_the_conduction_band_bottom_percent": {"Cr 3d": 76, "O 2p": 11, "P 3p": 3, "the rest": 11}, "shares_of_the_highest_filled_state_percent": {"Cr 3d": 77, "O 2p": 15, "P 3p": 1, "the rest": 7}, "shares_of_the_lowest_empty_state_percent": {"Cr 3d": 76, "O 2p": 8, "P 3p": 3, "the rest": 13}}, "structure": {"cell": {"a": 7.429, "b": 8.142, "c": 9.683, "beta": 111.21}, "sites": [["Sr", "2a", 0, 0, 0], ["Cr", "2b", 0.5, 0, 0], ["Cr", "4e", 0.3067, 0.1213, 0.4766], ["P", "4e", 0.1097, 0.0286, 0.7035], ["P", "4e", 0.4, 0.7219, 0.1944], ["O", "4e", 0.0931, 0.491, 0.8013], ["O", "4e", 0.1214, 0.1492, 0.588], ["O", "4e", 0.1918, 0.6458, 0.1757], ["O", "4e", 0.231, 0.0822, 0.8622], ["O", "4e", 0.3451, 0.6175, 0.6086], ["O", "4e", 0.4949, 0.6014, 0.1225], ["O", "4e", 0.5037, 0.7391, 0.3598]], "relaxed_in": "r²SCAN+U (U = 1 eV on Cr)", "starting_structure": "a guess, made by putting other elements into a known structure and scaling its cell"}, "ground_state": {"method": "r²SCAN+U", "program": "our DFT code", "energy_above_hull_meV_per_atom": 42, "magnetic_order": "antiferromagnetic"}, "notes_on_the_results": {"notes": ["The remaining notes are on the crystal's structure and ground state.", "The electrons with a U may settle in several states, and this is the lowest that a search found in this cell."]}, "run_times": {"this_property": ["Our DFT code, r²SCAN+U single point with density of states, 2 runs (88 atoms, 3×3×3 k-mesh, 6×6×6 k-mesh for the density of states, spin-polarised): 40 min each on 16 vCPUs (AMD EPYC).", "Of these, the runs added for the analysis of the shells (methods run: r²SCAN+U) used 11 vCPU-hours.", "Of these, the runs added for the analysis of the band edges (methods run: r²SCAN+U) used 11 vCPU-hours.", "A calculation may also rest on runs that weren't added for it."]}}